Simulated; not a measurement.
{"formula": "KNiIO6", "space_group": "P312", "property": "Raman spectrum", "method": {"name": "harmonic modes at Γ, from force constants, Born charges and Raman tensors by perturbation theory in r²SCAN, with Placzek's formula for a powder's areas at 532 nm and 300 K, off resonance", "program": "The DFT code, with our own scripts for the modes, their symmetries and their areas", "known_error": "In our tests on 40 insulators, half of 110 measured Raman lines were met within 1.4%, and nine in ten within 7%; the line of largest area was the one that is measured strongest in 8 of 10 crystals (whose spectra we took from memory), and no efficiency was set against a measured one."}, "notes": ["Strongest means of largest area. Widths aren't calculated, and a narrow line may stand taller.", "Only a few kinds of bond are examined in naming a mode's motion, so it may also stretch others.", "Stability away from Γ wasn't calculated.", "The values leave out spin–orbit coupling.", "The remaining notes are on the crystal's structure and ground state.", "The gap in r²SCAN is typically 20 to 30% too narrow, by our tests."], "caution": "Some of these results are doubtful; see the notes after them.", "values": {"lines_allowed_by_symmetry": 11, "strongest_line_cm-1": 600, "strongest_line_percent_of_area": 40, "strongest_line_efficiency_1e-9_per_cm_per_sr": 1600, "total_efficiency_1e-9_per_cm_per_sr": 4000, "lines": [{"frequency_cm-1": 106, "symmetry": "E", "area_percent_of_strongest": "<1", "kinetic_energy_and_motion": "K 88%"}, {"frequency_cm-1": 237, "symmetry": "E", "area_percent_of_strongest": 5, "kinetic_energy_and_motion": "O 99%"}, {"frequency_cm-1": 334, "symmetry": "A1", "area_percent_of_strongest": 7, "kinetic_energy_and_motion": "O 100%"}, {"frequency_cm-1": 346, "symmetry": "E", "area_percent_of_strongest": "<1", "kinetic_energy_and_motion": "O 74%, I 24%"}, {"frequency_cm-1": 387, "symmetry": "E", "area_percent_of_strongest": 28, "kinetic_energy_and_motion": "Ni 43%, O 38%, I 19%"}, {"frequency_cm-1": 517, "symmetry": "E", "area_percent_of_strongest": 11, "kinetic_energy_and_motion": "O 76%, Ni 23%; stretches Ni–O"}, {"frequency_cm-1": 533, "symmetry": "E", "area_percent_of_strongest": 68, "kinetic_energy_and_motion": "O 89%; stretches Ni–O"}, {"frequency_cm-1": 600, "symmetry": "A1", "area_percent_of_strongest": 100, "kinetic_energy_and_motion": "O 100%; stretches Ni–O"}, {"frequency_cm-1": 625, "symmetry": "E", "area_percent_of_strongest": 16, "kinetic_energy_and_motion": "O 96%; stretches I–O"}, {"frequency_cm-1": 688, "symmetry": "A1", "area_percent_of_strongest": 16, "kinetic_energy_and_motion": "O 100%; stretches I–O"}, {"frequency_cm-1": 709, "symmetry": "E", "area_percent_of_strongest": 1, "kinetic_energy_and_motion": "O 93%; stretches I–O"}], "optical_modes_by_where_symmetry_allows_them": {"Raman": "3A1", "infrared": "5A2", "Raman and infrared": "8E"}, "mean_electronic_permittivity": 4.36}, "structure": {"cell": {"a": 4.954, "c": 6.076}, "sites": [["K", "1a", 0, 0, 0], ["Ni", "1d", "1/3", "2/3", 0.5], ["I", "1f", "2/3", "1/3", 0.5], ["O", "6l", 0.0028, 0.3769, 0.6733]], "relaxed_in": "r²SCAN", "starting_structure": "a calculated one from the Materials Project"}, "ground_state": {"method": "r²SCAN", "program": "dft", "energy_above_hull_meV_per_atom": 0, "magnetic_order": "none"}, "notes_on_the_results": {"notes": ["The line at 533 cm⁻¹ is 68% as strong as the strongest, so the calculation's error could make them change places.", "In the vibration at 600 cm⁻¹, with the largest move of an atom taken as 0.1 Å, the first-order changes of length include +0.10 Å for Ni–O (1.87 Å long), −0.04 Å for I–O (1.89 Å long) and −0.04 Å for K–O (2.72 Å long).", "With a least direct gap of only 1.78 eV in r²SCAN, the Raman strengths are rough, and in our test a gap of 1.2 eV gave ZnO the wrong strongest line. They grow fast as a gap narrows, so any error in the gap shows in them, and a laser of 2.33 eV that is near the real gap, or above it, gives other strengths, by resonance.", "Polar modes are given at their transverse frequencies, with only the Raman area that is scattered within about 15 cm⁻¹ of those. Their longitudinal and oblique waves scatter at other frequencies, up to 721 cm⁻¹, and are left out of the lines, the total and the shares."]}, "run_times": {"this_property": ["r²SCAN DFPT Γ-point phonons, permittivity and Born charges with their ground state (9 atoms, 150 k-points, further k-points of its own for the field's response): 22 s on 16 vCPUs (AMD EPYC).", "r²SCAN DFPT Raman tensors and χ⁽²⁾ with their ground state (9 atoms, 100 k-points, further k-points of its own for the field's response): 48 s on 16 vCPUs (Intel Xeon).", "Together these used 19 vCPU-minutes."]}}